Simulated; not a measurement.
{"formula": "ScFePd6", "space_group": "Fm-3m", "property": "orbital make-up of the electronic states", "method": {"name": "r²SCAN, with Löwdin's projections of the states", "program": "our DFT code", "known_error": "In our tests on 61 crystals, our DFT code and VASP agreed within 0.05 eV on a centre and 1 point on a share nine times in ten, but another choice of orbitals often changes a share by 10 to 60% of itself, and typically moves a centre by 0.1 eV, or by 0.3 for an early metal's d and 0.7 for a metal's p."}, "notes": ["Our DFT code projects the states on free atoms' orbitals, made orthogonal by Löwdin's method, and our own script averages over energy, so counts and shares are approximate.", "A shell's centre is the mean energy of the middle 80% of its filled states, over all its element's atoms, and its marks are the means around their 10% and 90% points. Its count includes its share of the bonds, so a formally empty shell has one too.", "Energies are from the Fermi level, and states are counted down to −12 eV, or −17 for Sc 3d. A shell may have gaps between its marks, so its centre is a mean and needn't be a level. Weight in a distant band can pull a mark far out, and the centre too.", "Densities of states are of both spins, and are converged to about 5%, except beside narrow peaks and in dips. Those at the Fermi level are averaged over about 0.1 eV, so beside a steep edge they take in its tail.", "The rest of the states lies in shells that aren't named, such as most elements' outer s, or in no orbital, as between the atoms. Most metals' empty p shells aren't projected on, so their neighbours' counts and shares take in part of that weight.", "The d shell of Sc is wide enough to take in part of the neighbours' states, so its weight in the filled states and at the Fermi level can be too high.", "The remaining notes are on the crystal's structure and ground state.", "r²SCAN puts the magnetic metals Cr, Fe and Co too low in energy beside many of their compounds, so one that has been made can seem unstable, most of all where that element is among its competing phases.", "r²SCAN can give a metal moments that are too large, or that the real one lacks, and can choose the wrong order."], "structure": {"cell": {"a": 7.837}, "sites": [["Sc", "4a", 0, 0, 0], ["Fe", "4b", 0.5, 0.5, 0.5], ["Pd", "24d", 0, 0.25, 0.25]], "relaxed_in": "r²SCAN", "starting_structure": "a calculated one, made by putting other elements into a structure from the Materials Project or the Crystallography Open Database and relaxing it with the learned potential PET-OMat"}, "values": {"filled_shells": {"Sc 3d": {"electrons_per_atom": 1.7, "centre_eV": -2.97, "lower_mark_eV": -4.9, "upper_mark_eV": -0.7}, "Fe 3d": {"electrons_per_atom": 6.3, "centre_eV": -4.15, "lower_mark_eV": -5.4, "upper_mark_eV": -1.2}, "Pd 4d": {"electrons_per_atom": 9.3, "centre_eV": -2.86, "lower_mark_eV": -4.7, "upper_mark_eV": -1.0}}, "states_at_the_fermi_level_per_eV_per_atom": 0.49, "mean_states_per_eV_per_atom_in_ranges_from_the_fermi_level": {"−1.5 to 0 eV": 1.04, "−0.3 to 0 eV": 0.72, "0 to 0.3 eV": 0.46, "0 to 1.5 eV": 0.55}, "shares_at_the_fermi_level_percent": {"Pd 4d": 61, "Fe 3d": 8, "Sc 3d": 8, "the rest": 23}, "states_at_the_fermi_level_per_eV_per_atom_of_its_element": {"Sc 3d": 0.32, "Fe 3d": 0.32, "Pd 4d": 0.4}}, "ground_state": {"method": "r²SCAN", "program": "our DFT code", "energy_above_hull_meV_per_atom": 24, "magnetic_order": "ferromagnetic"}, "notes_on_the_results": {"notes": ["Within 1.5 eV of the Fermi level the density of states, per eV and atom and averaged over about 0.1 eV, is highest (1.56) at the lower end of that range. Within 1.5 eV of the Fermi level it is lowest (0.39) at +1.25 eV."]}, "run_times": {"this_property": ["Our DFT code, r²SCAN single point with density of states (8 atoms, 8×8×8 k-mesh, 15×15×15 k-mesh for the density of states, spin-polarised): 20 s on 16 vCPUs (AMD EPYC)."]}}